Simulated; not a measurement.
{"formula": "La2Mg4RhIr", "space_group": "Amm2", "property": "surface energy and work function", "of": {"face": "(0 0 1)", "terminations": ["half a plane of La, with La at 1.20 Å and 2 Mg at 2.21 Å beneath it as cut", "half a plane of La, with 2 Mg at 1.06 Å beneath it as cut"]}, "method": {"name": "r²SCAN on a slab", "program": "dft", "known_error": "In our r²SCAN tests, work functions were 0.2 eV too low on average and up to 0.7 (37 faces of 16 crystals), and five elements' mean surface energies within 21% of measurement; compounds' are untested."}, "notes": ["The surface stress is rough: in our test on one face of a metal, it went from 0.8 to 1.9 N/m with the mesh and the thickness.", "The cut leaves half of one plane on each side, and a face that ends in a whole plane can have very different values.", "The cut breaks 25.2 La–Mg (3.35 to 3.51 Å), 5.6 Mg–Mg (3.40 Å), 4.2 La–Rh (2.76 to 3.21 Å) and 2.8 La–Ir (2.94 Å) bonds per nm², for the two new faces together.", "The slab's two sides differ, so its energy and stress are their means, and any pair of numbers is in the order of the terminations.", "The slab is bare and stoichiometric. A learned potential (PET-OMat) chose its cut and starting positions, from which r²SCAN relaxed it, with its middle held. A reconstruction may have been missed, and no other thickness was tried.", "The values leave out spin–orbit coupling."], "structure": {"cell": {"a": 8.328, "b": 4.288, "c": 10.283}, "sites": [["La", "2a", 0, 0, 0], ["La", "2b", 0.5, 0, 0.1169], ["Mg", "4c", 0.1947, 0, 0.7148], ["Mg", "4c", 0.3063, 0, 0.3966], ["Rh", "2a", 0, 0, 0.2681], ["Ir", "2b", 0.5, 0, 0.8313]], "relaxed_in": "r²SCAN", "starting_structure": "a calculated one from the Open Quantum Materials Database", "slab": {"atoms": 48, "thickness_A": 15.4, "surface_cell": {"a": 4.29, "b": 16.66, "gamma": 90.0}}}, "values": {"mean_surface_energy_J_per_m2": 0.86, "work_function_eV": [2.64, 3.02], "mean_tensile_surface_stress_averaged_over_directions_N_per_m": 1.1, "outer_atoms_move_out_from_slab_middle_A": [{"La": -0.1}, {"La": 0.01}]}, "ground_state": {"method": "r²SCAN", "program": "dft", "energy_above_hull_meV_per_atom": 5, "magnetic_order": "none"}, "notes_on_the_results": {"notes": ["Another cut of this face gives 0.82 J/m², as the mean of its two sides."]}, "run_times": {"this_property": ["The learned potential PET-OMat, first guess at the structure, which DFT may not use (8 atoms): 12 s on 4 vCPUs (Intel Xeon).", "The learned potential PET-OMat, screening and relaxations of candidate slabs, 3 runs (at most 112 atoms): from 27 s (1 face) to 3.0 min (13 faces) on 16 vCPUs, summing to 4.0 min.", "r²SCAN relaxation in a fixed cell, 5 runs (cell with vacuum): from 48 s (16 atoms, 81 k-points, 5 steps) to 4.5 min (32 atoms, 36 k-points, 10 steps) on 16 vCPUs, summing to 11 min.", "r²SCAN single point, 10 runs: from 27 s (8 atoms, 1,352 k-points) to 3.6 min (48 atoms, 52 k-points, cell with vacuum) on 16 vCPUs, summing to 15 min.", "Together these used 8.0 vCPU-hours.", "These runs were for 5 cuts of its faces together."]}}